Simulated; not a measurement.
{"formula": "Sr2PdPtSn4", "space_group": "Amm2", "property": "electric field gradients and quadrupole couplings", "method": {"name": "r²SCAN", "program": "our DFT code", "known_error": "These runs use's own PAW data, which differ from the ground state's."}, "notes": ["The gradients are for atoms at rest. Vzz is the tensor's principal value of largest size. A coupling is the size of eQVzz/h, for the isotope's tabulated quadrupole moment Q (Stone, IAEA, INDC(NDS)-0833, 2021). A site's number counts its element's sites in the structure's order.", "Spin–orbit coupling is left out, which can move the gradients at and beside Pt and Sn. In our tests it moved some heavy elements' by next to nothing, and Bi's in Bi₂Se₃ by over half.", "We haven't compared a gradient at Pt with measurement, so the known error doesn't cover it."], "caution": "Some of these results are doubtful; see the notes after them.", "structure": {"cell": {"a": 7.649, "b": 4.427, "c": 11.971}, "sites": [["Sr", "2a", 0, 0, 0], ["Sr", "2b", 0.5, 0, 0.1229], ["Pd", "2a", 0, 0, 0.2718], ["Pt", "2b", 0.5, 0, 0.8515], ["Sn", "4c", 0.2008, 0, 0.7143], ["Sn", "4c", 0.2989, 0, 0.4061]], "relaxed_in": "r²SCAN", "starting_structure": "a calculated one from the Open Quantum Materials Database"}, "values": {"sites": {"Sr1": {"Vzz_1e21_V_per_m2": 3.91, "asymmetry": 0.91, "isotope": "87Sr", "quadrupole_coupling_size_MHz": 28.8, "highest_NQR_line_MHz": 4.47}, "Sr2": {"Vzz_1e21_V_per_m2": -4.56, "asymmetry": 0.66, "isotope": "87Sr", "quadrupole_coupling_size_MHz": 33.6, "highest_NQR_line_MHz": 5.4}, "Pd": {"Vzz_1e21_V_per_m2": -2.32, "asymmetry": 0.3, "isotope": "105Pd", "quadrupole_coupling_size_MHz": 37.0, "highest_NQR_line_MHz": 10.9}, "Pt": {"Vzz_1e21_V_per_m2": -9.11, "asymmetry": 0.41, "Vzz_axis": "along b"}, "Sn1": {"Vzz_1e21_V_per_m2": 11.0, "asymmetry": 0.64}, "Sn2": {"Vzz_1e21_V_per_m2": 12.8, "asymmetry": 0.21}}}, "ground_state": {"method": "r²SCAN", "program": "our DFT code", "energy_above_hull_meV_per_atom": 17, "magnetic_order": "none"}, "notes_on_the_results": {"notes": ["By Löwdin's projections in our DFT code, Pt's d orbitals hold 9.08 electrons, and dxy + dx²−y² − (dxz + dyz)/2 − dz² is +0.03, with z along the axis of Vzz. These counts move charge from anions to cations, so they compare only between sites with like neighbours, and to about 0.03 electron. A positive imbalance makes Vzz more positive, but uneven p orbitals, which aren't counted, often outweigh it.", "The gradient at Pd and Pt is what is left of large parts that cancel. In our repeats of gradients over 0.3 × 10²¹ V/m² that passed our other checks, our DFT code's and VASP's sizes differed by over a quarter at 3 of 36 sites of Pd.", "At Sr1, Sr2, Pd, Sn1 and Sn2, a coarser mesh of k-points may change the gradient by up to a quarter, or by 0.04 × 10²¹ V/m² where it is small.", "Where the asymmetry is near 1, Vzz's sign and axis say little."]}, "run_times": {"this_property": ["Our DFT code, r²SCAN single point with electric field gradients (8 atoms, 2,100 k-points): 2.1 min on 4 vCPUs (Intel Xeon).", "Our DFT code, r²SCAN single point with electric field gradients on a coarser k-mesh as a check (8 atoms, 960 k-points): 2.5 min on 4 vCPUs (Intel Xeon).", "Our DFT code, r²SCAN single point (8 atoms, 540 k-points): 54 s on 4 vCPUs (AMD EPYC).", "Together these used 22 vCPU-minutes."]}}